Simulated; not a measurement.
{"step": "HfBr* + H* → Hf* + HBr*", "face": "HfN(100)", "about": "Part of a network of reactions for the thermal atomic layer deposition of HfN on itself. The slab was cut from the crystal at rev-vdW-DF2's lattice (a = 4.529 Å), and is 6.9 Å thick, with its lowest 50% of atoms held and Hf and N outermost. In rev-vdW-DF2 it had the lowest surface energy of 6 endings with the film's own formula, of 6 low-index faces that aren't polar, each in its smallest cell. In rev-vdW-DF2's tests of this slab with Cl, CO and an adatom, a finer k-mesh than the energies' moved an energy of adsorption by up to 0.02 eV (1.1%), a wider cell (where the site was the same) by 0.01 eV (0.6%), and more held layers by 0.07 eV (3.0%), where the percentages are of those energies' mean size. Its low work function can bring the program's warning of density in the vacuum, but 7.5 Å more vacuum moved the energies of NH₃, NH₂ and Br by at most 0.001 eV (0.1% of their binding). Vibrations are taken on a rigid slab, so by the reduced mass the stretch of a bond to one of its N, other than H's, can be a quarter or more too low.", "method": "Plane-wave PAW DFT in our DFT code. rev-vdW-DF2 made the structures and vibrations, from starts that learned potentials proposed, and r²SCAN+rVV10, optB88-vdW and RPBE are single points on those structures. optB88-vdW is close kin to rev-vdW-DF2, so their agreement shows little, and RPBE has no dispersion, so it binds large fragments too weakly. A star marks what is adsorbed. Each fragment is alone in its cell on a clean face, where a film that grows is crowded and rough. Energies are electronic, with no zero-point energy unless they say so. The slab is Hf40N40, with its lowest 40 atoms held, in a cell of 1.03 nm² by 25 Å, with a dipole correction. Its k-mesh is 2×2 shifted for structures and 3×3 for energies, which are extrapolated from a Gaussian smearing of 0.2 eV. Each energy had a search for lower electronic states. rev-vdW-DF2's also tested for a magnet, and the other methods have spin only where it found one. Wavenumbers are with the slab held still, so by the reduced mass the stretch of a bond to one of its atoms is too low, by up to about half where that atom is much the lighter. Reactants and products are each at their lowest found, and apart, from runs that aren't among those timed here. Atoms count as bonded within 1.22 times the sum of their covalent radii plus 0.1 Å, and hollows of different stacking aren't told apart.", "search": "The learned potential PET-MAD began 36 scans and 80 guesses with the bonds half made, and refined the lowest. Another learned potential climbed from 32 copies of the lowest tops. DFT tried 1 of the lowest paths, and a lower one may exist. Moves between sites and conformers are taken to be faster than the step. One calculator jumped between all these structures, which is the likely cause of any warning on its trajectory's energy.", "known_errors": ["Against 15 barriers of small molecules on Ru, Rh, Ir and NiAl, derived from measurements (three are those of functionals that match molecular beams, one of them RPBE), the mean absolute error was 0.41 eV (46% of the mean size) in rev-vdW-DF2, 0.50 (55%) in r²SCAN+rVV10, 0.35 (39%) in optB88-vdW and 0.16 (18%) in RPBE. On average rev-vdW-DF2 put the 7 from the gas 0.56 eV (77%) too low, the 5 splittings on the surface 0.29 eV (31%) too low and the 3 recombinations 0.28 eV (22%) too high. In rev-vdW-DF2, 29 differences between them of over 0.2 eV (0.87 on average) were 58% off, and 86% had the right sign. So rev-vdW-DF2 missed our pass mark (0.2 eV and 25%, with differences under 50% off and 85% right in sign). RPBE met it. Trends between faces are barely tested. No measured case had a halogen, a precursor or a large ligand, or was on Mo or a silicide.", "In all 26 whole reactions that were checked against tabulated enthalpies (of metal halides, carbonyls and RuO₄), all four methods put the way from the gaseous precursor to the film too far uphill, by a mean 1.6 to 1.9 eV a molecule (47% to 57% of the mean size). Their spread doesn't show this error, and how it's shared among the steps is unknown.", "A random 162 steps were searched again on PET-MAD alone, about three times as hard and from another seed. In rev-vdW-DF2 its top was over 0.1 eV lower (about 14% of a typical barrier) in 24, and that much higher in 11. Only 10 of the lower ones were converged saddles that lead to the products, and those were at most 0.5 eV lower.", "As a test of the program alone, VASP made r²SCAN+rVV10 single points on the same structures for 1099 steps of smaller fragments without spin. Its barriers differed from our DFT code's by a mean 0.004 eV (0.6% of their mean size), and by at most 0.03."], "outcome": "On the lowest proposed path DFT couldn't converge this step's saddle, so the barrier is only an estimate, which may be too high or too low. The top is no stationary point: DFT relaxed it with its reacting coordinates held where PET-MAD's path was highest, and with springs on any other bond within the adsorbate that was about to part. Its distances from the slab were held too, as a first relaxation slid away from that point or was otherwise unsound. ", "in_rev-vdW-DF2": {"apart": {"HfBr*": "Hf to 4 Hf and 1 N; Br to 1 Hf", "H*": "H to 1 Hf", "Hf*": "Hf to 4 Hf and 1 N"}, "at_the_top": {"bonds_to_the_slab_Å": {"Hf1–N(s)": [2.05], "Hf1–Hf(s)": [3.06, 3.08, 3.08, 3.09]}, "own_bonds_Å": {"Br2–H3": 1.44}, "bader_charge_e": 0.12, "bader_charges_e": {"Hf1": 0.25, "Br2": -0.21, "H3": 0.08}, "work_function_eV": {"clean": 2.87, "with_it": 2.74}, "d_band_centre_of_the_bonded_atoms_when_clean_eV": 1.44, "moment_of_the_cell_μB": 1.3, "largest_move_of_a_slab_atom_Å": 0.1, "wavenumbers_cm-1": "224i 159i 17i 20 42 66 68 153 2308", "structure_Å": "Hf1 0.00 0.00 1.98; Br2 -3.41 -1.30 3.29; H3 -4.35 -1.68 4.32; Hf(s) -2.04 1.02 -0.05; Hf(s) 1.05 2.05 -0.05; Hf(s) 2.08 -1.04 -0.05; Hf(s) -1.02 -2.07 -0.06; N(s) 0.02 -0.01 -0.06"}}, "notes": ["HBr* has no energy, as it relaxed to Br* + H*."], "doubts": ["Some of these results are doubtful; see the notes after them."], "notes_on_the_results": {"doubts": ["No minimum was found for HBr on this face, so the barrier leaves out the products. With HBr as a gas they lie 3.49 eV above the reactants in rev-vdW-DF2, and 0.31 eV above this top, so freeing it takes at least that much more."]}, "run_times": ["a search for a fragment's poses with the learned potential PET-MAD (82 atoms): 86 s on 16 vCPUs (Intel Xeon).", "a search for a step's saddles with the learned potential PET-MAD (83 atoms): 3,011 s on 16 vCPUs (Intel Xeon).", "rev-vdW-DF2 search for a saddle and its ends in our DFT code, with the learned potential PET-MAD choosing the steps, 2 runs (83 atoms): 3,733 to 8,663 s each on 16 vCPUs (AMD EPYC, Intel Xeon).", "rev-vdW-DF2 relaxation of a slab in our DFT code (80 atoms): 41 s on 16 vCPUs (AMD EPYC).", "rev-vdW-DF2 single point on a slab in our DFT code, with a search for lower electronic states, 3 runs (80 to 83 atoms): 50 to 720 s each on 16 vCPUs (AMD EPYC, Intel Xeon).", "r²SCAN+rVV10 single point on a slab in our DFT code, with a search for lower electronic states, 2 runs (80 to 83 atoms): 185 to 1,085 s each on 16 vCPUs (AMD EPYC).", "optB88-vdW single point on a slab in our DFT code, with a search for lower electronic states, 2 runs (80 to 83 atoms): 68 to 625 s each on 16 vCPUs (AMD EPYC, Intel Xeon).", "RPBE single point on a slab in our DFT code, with a search for lower electronic states, 2 runs (80 to 83 atoms): 60 to 624 s each on 16 vCPUs (AMD EPYC, Intel Xeon).", "searches for saddles and their ends with a learned potential, and not DFT (83 atoms): 30 s on one shared H100.", "rev-vdW-DF2 relaxation of a held top in our DFT code, with the learned potential PET-MAD choosing the steps (83 atoms): 426 s on 16 vCPUs (Intel Xeon).", "rev-vdW-DF2 force constants of an adsorbate by finite differences in our DFT code (83 atoms): 2,032 s on 16 vCPUs (Intel Xeon)."]}